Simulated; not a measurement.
{"formula": "CuSc2SeS3", "space_group": "R-3m", "property": "optical response and colour of a metal", "method": {"name": "r²SCAN", "program": "dft", "known_error": "In our tests on 21 metals, its reflectance near 633 nm missed the measured one by 4 percentage points in the median, but by 19 to 28 in copper, TiN and AuAl₂, and in an earlier test by 38 in VN."}, "notes": ["The spectrum is that of independent particles, without local fields or spin–orbit coupling. The free electrons' damping isn't calculated, but taken as 0.1 eV. The transitions between bands are smeared by 0.1 eV, and their lifetimes, which would smooth peaks and dips, are left out.", "A reflectance is a flat surface's at normal incidence, and the colour is that of its mirror reflection in daylight. They and ε are means over polarisations. The film is free-standing and has that mean ε, and the sunlight is AM1.5G. The sphere is far smaller than the wavelength, and a value for a range is a mean over photon energy.", "The lowest plasmon is taken as the first energy at which ε₁ rises through zero with an ε₂ under 2, or under 5 if that zero is sharp. The strongest peak of energy loss can lie far higher."], "structure": {"cell": {"a": 7.403, "c": 18.293}, "sites": [["Cu", "6c", 0, 0, 0.3865], ["Sc", "3a", 0, 0, 0], ["Sc", "9d", 0.5, 0, 0.5], ["Se", "6c", 0, 0, 0.2541], ["S", "18h", 0.1607, 0.8393, 0.0856]], "relaxed_in": "r²SCAN", "starting_structure": "a calculated one from the Alexandria database"}, "values": {"unscreened_plasma_energy_of_free_electrons_eV": 2.61, "least_unscreened_plasma_energy_over_polarisations_eV": 2.52, "polarisation_of_plasmon_and_onset": "none, as they are those of the mean ε", "lowest_plasmon_eV": 1.33, "interband_onset_eV": null, "width_of_clear_window_above_plasmon_eV": 0.04, "reflectance_percent": {"450 nm": 32, "550 nm": 21, "633 nm": 15, "650 nm": 14}, "permittivity_at_633_nm": {"ε1": 4.8, "ε2": 1.2}, "interband_ε2": {"0.5 eV": 31, "0.75 eV": 12, "1 eV": 4.3, "1.25 eV": 0.95, "1.5 eV": 1.3, "2 eV": 1.1, "3 eV": 9.0, "5 eV": 6.2}, "colour_CIELAB": {"L*": 53, "a*": -2, "b*": -17, "C*": 17}, "sunlight_absorbed_by_an_opaque_piece_percent": 67, "daylight_through_a_10_nm_film_percent": 77, "width_of_hyperbolic_range_eV": 0.0, "absorption_of_a_small_sphere_in_water_um2_per_um3": {"400 to 700 nm": 6.6, "700 to 1350 nm": 18}, "mean_interband_ε2_from_800_to_2500_nm": 7.7}, "ground_state": {"method": "r²SCAN", "program": "dft", "energy_above_hull_meV_per_atom": 86, "magnetic_order": "none"}, "notes_on_the_results": {"notes": ["The free electrons' plasma energy is 2.61 eV (2.7 across c and 2.5 along c). With the transitions between bands, the lowest plasmon lies at 1.33 eV, where the mean ε₁ rises through zero and ε₂, with the free electrons' part, is 1.2. By axis, the lowest plasmons are: 1.33 eV across c and 1.32 eV along c.", "Up to 8 eV, the mean ε₂ of the transitions between bands has local peaks of 1.5 at 1.7 eV, 9.2 at 3.1 eV and 8.7 at 5.4 eV. It is already over 1 at 0.3 eV, the lowest energy that is looked at, so no onset is given. It stays under 1 from the plasmon up to 1.37 eV, which is a clear window of 0.04 eV, less than the transitions are smeared by.", "Between 0.5 and 5 eV, a small sphere of it in water absorbs with its most prominent peak at 1.18 eV, where its cross-section for each volume is 73 μm² per μm³ and ε is −3.3 + 1.6i. The sphere's plasmon needs ε₁ near −3.5 and a small ε₂.", "From 5.70 eV to 5.87 eV, ε₁ is negative for one polarisation and positive for another. But to count as hyperbolic it has to be larger in size than ε₂ in both, and no such range is 0.05 eV wide. Within that stretch it comes nearest at 5.76 eV, where ε is 0.67 + 6.9i across c and −0.23 + 6.8i along c."]}, "run_times": {"this_property": ["r²SCAN single point with independent-particle optics (14 atoms, 6×6×6 k-mesh, 179 bands, k·p interpolation between the k-points): 2.0 min on 4 vCPUs (Intel Xeon)."]}}